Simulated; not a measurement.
{"step": "CH3NH* → CH3N* + H*", "face": "Ru(10-11)", "about": "Part of a network of reactions for the thermal atomic layer deposition of Ru on itself. The slab was cut from the crystal at rev-vdW-DF2's lattice (a = 2.711, c = 4.276 Å), and is 6.5 Å thick, with its lowest 50% of atoms held. In rev-vdW-DF2 its surface energy is 10% above that of the lowest face that was tried, (0001). In rev-vdW-DF2's tests of this slab with Cl, CO and an adatom, a finer k-mesh than the energies' moved an energy of adsorption by up to 0.02 eV (1.0%), a wider cell (where the site was the same) by 0.008 eV (0.4%), and more held layers by 0.09 eV (4.8%), where the percentages are of those energies' mean size.", "method": "Plane-wave PAW DFT in our DFT code. rev-vdW-DF2 made the structures and vibrations, from starts that learned potentials proposed, and r²SCAN+rVV10, optB88-vdW and RPBE are single points on those structures. optB88-vdW is close kin to rev-vdW-DF2, so their agreement shows little, and RPBE has no dispersion, so it binds large fragments too weakly. A star marks what is adsorbed. Each fragment is alone in its cell on a clean face, where a film that grows is crowded and rough. Energies are electronic, with no zero-point energy unless they say so. The slab is Ru56, with its lowest 28 atoms held, in a cell of 0.93 nm² by 22.5 Å, with a dipole correction. Its k-mesh is 2×2 shifted for structures and 3×3 for energies, which are extrapolated from a Gaussian smearing of 0.2 eV. Each energy had a search for lower electronic states. rev-vdW-DF2's also tested for a magnet, and the other methods have spin only where it found one. Wavenumbers are with the slab held still, so by the reduced mass the stretch of a bond to one of its atoms is too low, by up to about half where that atom is much the lighter. Reactants and products are each at their lowest found, and apart, from runs that aren't among those timed here. Atoms count as bonded within 1.22 times the sum of their covalent radii plus 0.1 Å, and hollows of different stacking aren't told apart.", "search": "The learned potential PET-MAD began 18 scans and 40 guesses with the bonds half made, and refined the lowest, which it also tried at 24 other places. Another learned potential climbed from 32 copies of the lowest tops. DFT tried 4 of the lowest paths, and a lower one may exist. Moves between sites and conformers are taken to be faster than the step. One calculator jumped between all these structures, which is the likely cause of any warning on its trajectory's energy.", "known_errors": ["Against 15 barriers of small molecules on Ru, Rh, Ir and NiAl, derived from measurements (three are those of functionals that match molecular beams, one of them RPBE), the mean absolute error was 0.41 eV (46% of the mean size) in rev-vdW-DF2, 0.50 (55%) in r²SCAN+rVV10, 0.35 (39%) in optB88-vdW and 0.16 (18%) in RPBE. On average rev-vdW-DF2 put the 7 from the gas 0.56 eV (77%) too low, the 5 splittings on the surface 0.29 eV (31%) too low and the 3 recombinations 0.28 eV (22%) too high. In rev-vdW-DF2, 29 differences between them of over 0.2 eV (0.87 on average) were 58% off, and 86% had the right sign. So rev-vdW-DF2 missed our pass mark (0.2 eV and 25%, with differences under 50% off and 85% right in sign). RPBE met it. Trends between faces are barely tested. No measured case had a halogen, a precursor or a large ligand, or was on Mo or a silicide.", "A random 162 steps were searched again on PET-MAD alone, about three times as hard and from another seed. In rev-vdW-DF2 its top was over 0.1 eV lower (about 14% of a typical barrier) in 24, and that much higher in 11. Only 10 of the lower ones were converged saddles that lead to the products, and those were at most 0.5 eV lower.", "As a test of the program alone, VASP made r²SCAN+rVV10 single points on the same structures for 1099 steps of smaller fragments without spin. Its barriers differed from our DFT code's by a mean 0.004 eV (0.6% of their mean size), and by at most 0.03."], "outcome": "The top is a saddle that was converged on DFT's forces, with a negative curvature along its mode. DFT relaxations from its two sides gave the structures before and after it. Those could stop at 0.05 eV/Å, so either may be a shelf and no true minimum.", "top_above_the_reactants_eV": {"rev-vdW-DF2": 0.71, "r²SCAN+rVV10": 0.74, "optB88-vdW": 0.79, "RPBE": 0.79, "range": "0.08 eV, 11% of their mean size (0.08 eV without RPBE)"}, "reaction_energy_eV": {"rev-vdW-DF2": -0.81, "r²SCAN+rVV10": -0.88, "optB88-vdW": -0.72, "RPBE": -0.74, "range": "0.16 eV, 20% of their mean size (0.16 eV without RPBE)", "signs": "agree"}, "rates": {"about": "By transition-state theory, at kT/h over the highest in free energy of the top and the two sides, with no tunnelling, diffusion or count of equivalent paths. Where two fragments meet, a constant is per site, and is to be multiplied by both coverages. The adsorbate's atoms vibrate harmonically on a rigid slab, with imaginary modes and those under 50 cm⁻¹ raised to that, which understates the entropy of what is loosely bound.", "°C": [200, 300, 400], "forward": {"rev-vdW-DF2_zero_point_change_to_the_top_eV": -0.22, "rev-vdW-DF2_prefactor_over_the_top_at_300_°C_per_s": "1.4e+13", "log10_rate_constant_per_s": {"rev-vdW-DF2": [7.8, 8.8, 9.6], "r²SCAN+rVV10": [7.5, 8.5, 9.3], "optB88-vdW": [7.0, 8.1, 9.0], "RPBE": [6.9, 8.1, 8.9], "range": [0.9, 0.7, 0.7], "range_without_RPBE": [0.8, 0.7, 0.6]}}, "backward": {"rev-vdW-DF2_zero_point_change_to_the_top_eV": -0.07, "rev-vdW-DF2_prefactor_over_the_top_at_300_°C_per_s": "1.9e+13", "log10_rate_constant_per_s": {"rev-vdW-DF2": [-2.3, 0.5, 2.5], "r²SCAN+rVV10": [-3.3, -0.3, 1.7], "optB88-vdW": [-2.1, 0.7, 2.6], "RPBE": [-2.4, 0.4, 2.3], "range": [1.2, 1.0, 0.9], "range_without_RPBE": [1.2, 1.0, 0.9]}}}, "in_rev-vdW-DF2": {"apart": {"CH3NH*": "N to 2 Ru", "CH3N*": "N to 3 Ru", "H*": "H to 3 Ru"}, "along_the_path": {"before": {"eV_against_the_top_on_the_structures_mesh": -0.69, "parting_N5–H6_Å": 1.03, "bonded": "N to 2 Ru"}, "top": {"eV_against_the_top_on_the_structures_mesh": 0.0, "parting_N5–H6_Å": 1.43, "bonded": "N to 2 Ru; H to 2 Ru"}, "after": {"eV_against_the_top_on_the_structures_mesh": -1.42, "parting_N5–H6_Å": 4.13, "bonded": "N to 3 Ru; H to 3 Ru"}}, "at_the_top": {"bonds_to_the_slab_Å": {"N5–Ru(s)": [1.98, 1.99], "H6–Ru(s)": [1.93, 1.94]}, "own_bonds_Å": {"C1–H2": 1.1, "C1–H3": 1.1, "C1–H4": 1.1, "C1–N5": 1.47}, "bader_charge_e": -0.47, "bader_charges_e": {"C1": 0.32, "H2": 0.03, "H3": 0.03, "H4": 0.04, "N5": -0.92, "H6": 0.03}, "work_function_eV": {"clean": 5.2, "with_it": 4.62}, "d_band_centre_of_the_bonded_atoms_when_clean_eV": -1.38, "largest_move_of_a_slab_atom_Å": 0.12, "wavenumbers_cm-1": "1173i 114 124 140 235 400 431 805 950 1019 1081 1085 1373 1415 1422 2925 2995 3009", "structure_Å": "C1 0.00 0.00 2.77; H2 0.53 0.90 3.13; H3 0.52 -0.90 3.14; H4 -1.02 0.00 3.17; N5 -0.06 0.00 1.31; H6 1.30 0.00 0.88; Ru(s) -0.65 1.45 0.08; Ru(s) -0.66 -1.44 0.08; Ru(s) 2.03 -1.37 -0.27; Ru(s) 2.03 1.37 -0.27"}}, "run_times": ["a search for a fragment's poses with the learned potential PET-MAD (62 atoms): 133 s on 16 vCPUs (AMD EPYC).", "a search for a step's saddles with the learned potential PET-MAD (62 atoms): 564 s on 16 vCPUs (Intel Xeon).", "rev-vdW-DF2 search for a saddle and its ends in our DFT code, with the learned potential PET-MAD choosing the steps, 2 runs (62 atoms): 578 to 1,282 s each on 16 vCPUs (AMD EPYC, Intel Xeon).", "rev-vdW-DF2 relaxation of a slab in our DFT code (56 atoms): 27 s on 16 vCPUs (AMD EPYC).", "rev-vdW-DF2 single point on a slab in our DFT code, with a search for lower electronic states, 3 runs (56 to 62 atoms): 19 to 383 s each on 16 vCPUs (AMD EPYC, Intel Xeon).", "r²SCAN+rVV10 single point on a slab in our DFT code, with a search for lower electronic states, 2 runs (56 to 62 atoms): 134 to 142 s each on 16 vCPUs (AMD EPYC).", "optB88-vdW single point on a slab in our DFT code, with a search for lower electronic states, 2 runs (56 to 62 atoms): 45 to 80 s each on 16 vCPUs (AMD EPYC, Intel Xeon).", "RPBE single point on a slab in our DFT code, with a search for lower electronic states, 2 runs (56 to 62 atoms): 65 to 144 s each on 16 vCPUs (Intel Xeon).", "searches for saddles and their ends with a learned potential, and not DFT (62 atoms): 14 s on one shared H100.", "rev-vdW-DF2 force constants of an adsorbate by finite differences in our DFT code (62 atoms): 444 s on 16 vCPUs (AMD EPYC)."]}